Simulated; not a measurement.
{"material": "amorphous SiO₂/largely crystalline HfO₂ with an oxide layer of 50% Ge and 50% La, at 3.6×10¹⁴ cations/cm²", "family": "thinner and thicker dipole layers between amorphous silica and largely crystalline hafnia", "design": {"dopant": "La", "codopant": "Ge", "share": 50, "cations": 4}, "added_cations_1e14_per_cm2": {"Ge": 1.81, "La": 1.81}, "method": "Learned potentials made this structure. NEP89 quenched the two films, and PET-MAD relaxed them, and then, with every mass set to 25 u, melted the middle of the stack at 5000 K, held it at 3200 K for 4.5 ps, cooled it to 1400 K in 9 ps and then to 100 K, and relaxed it. r²SCAN at 500 eV (PAW, Γ point, dipole correction) then relaxed it for up to 12 steps, towards 0.12 eV/Å. Atoms tagged 0 stayed where the potentials put them, and those tagged 2 moved as one body. The undoped stacks' and crystalline oxides' values were calculated beforehand in the DFT code, with the same PAW files. A threshold shift is the vacuum step of a blank, which is the same stack with a layer of HfO₂, less this stack's. The blank's layer has as many cations as this one. What HSE06 adds to the blank is taken from a blank with eight. No cell was tested for whether bonds still join the silica to the hafnia.", "check_against_measurements": "At this dose the method failed its check. With La, Al and Y, mean shifts from the blank were 0.165 V off, where predicting no shift gives 0.166, though the three came out in the measured order. From the stack with no layer, which wasn't the check's zero, they were 0.05 V off. The measured values were interpolated or scaled from other doses, and the other elements and quantities are unchecked at this one. No measured shift was compared for Ge. Measured with La alone, in other stacks: −55 mV for each 10¹⁴/cm² (Suarez-Segovia et al., IEEE Electron Device Letters), and −0.35 V from a cap of unknown dose (Sato et al., VLSI Symposium 2008).", "limits": "There is no silicon channel, gate metal or fixed charge, and the layer was put at the interface by hand. The potentials have no explicit long-range electrostatics. PET-MAD's energies favour large dipoles more than r²SCAN's do, so it probably exaggerates differences between layers. The slab's free faces can set its gap. The melt's height is fixed by an assumed volume for each oxide, which the added thickness mostly repeats.", "note": "This is one small glass. Its step scatters from glass to glass by 0.6 to 1.2 V, depending on the layer, so only the mean of many is a prediction. A state's shares are as the DFT code divides it among the atoms, and another division would give other shares.", "zero_of_the_shifts": "The blank only adds HfO₂ to HfO₂, which should shift nothing, yet its vacuum step lies 0.21 ± 0.05 V from that of the stack with no layer, for an unknown cause. So the zero of these shifts is unsure by about that much, and those from the blank were mostly more negative than the measured ones.", "threshold_shift_of_all_cells_V": {"mean": -0.225, "standard_error": 0.069, "cells": 127, "mean_from_the_stack_with_no_layer": -0.007}, "r2SCAN": {"vacuum_step_hafnia_less_silica_eV": -0.231, "slab_gap_eV": 3.606, "highest_filled_state_shares": {"O": 0.95, "Si": 0.0, "Hf": 0.05, "La": 0.01, "Ge": 0.0}, "lowest_empty_state_shares": {"O": 0.52, "Si": 0.09, "Hf": 0.21, "La": 0.11, "Ge": 0.07}, "threshold_shift_V": -0.957, "largest_force_left_eV_per_angstrom": 0.102, "dopants": {"Ge": {"effective_coordination_number": 4.8, "oxygen_bond_angstrom": 1.827, "share_of_its_oxygens_on_Si": 0.22, "share_of_its_oxygens_on_Hf": 0.78}, "La": {"effective_coordination_number": 5.68, "oxygen_bond_angstrom": 2.43, "share_of_its_oxygens_on_Si": 0.21, "share_of_its_oxygens_on_Hf": 0.79}}, "Si_O_Si_bridges": 44, "oxygens_on_one_Si": 8, "O_O_bonds": 0}, "structure_from_the_learned_potentials": {"cell_angstrom": [10.5, 10.5, 28.0], "elements": "O O O O O O Si O O O O O Si Si O O Si O O Si O O Si Si O O O Si O Si Si O O O O O Si O O O Si O O Si Si Si O Si Si Si Si Si O O Si Si O O O O O Si O O Si O O O O O O O Hf O Hf Hf O Hf Hf Hf O Hf O O O O O O O Hf Hf O Hf Hf O O O O Hf O O O Hf O O O O Hf O O O O O Hf O O O Hf Hf Hf O Hf O O O Hf Hf O O O O O O O O O O Hf Hf O O O Hf O O O O La Ge O La Ge O O O", "tags": "11011101000011110100001111110101011001101010001011111001111110011000000121112121222212212121211121221121211211122111211112222122112212222121112211111111111", "positions_angstrom": [[10.417, 1.81, 14.418], [1.428, 0.318, 12.61], [5.738, 10.232, 6.304], [1.853, 5.87, 12.59], [6.755, 6.133, 12.421], [4.938, 2.174, 9.786], [6.43, 6.566, 7.532], [8.2, 2.751, 13.446], [1.25, 0.537, 7.417], [0.655, 1.933, 5.296], [3.642, 8.702, 6.742], [6.142, 5.999, 9.054], [7.521, 1.32, 13.005], [5.093, 6.816, 9.996], [10.046, 1.367, 9.114], [3.959, 6.99, 13.736], [0.728, 7.141, 7.933], [2.274, 1.945, 9.413], [9.621, 7.134, 5.386], [8.644, 1.46, 8.271], [10.139, 5.967, 7.69], [3.02, 0.403, 5.624], [5.576, 4.979, 12.018], [0.7, 0.464, 14.069], [7.863, 8.438, 12.722], [6.592, 1.487, 11.674], [8.378, 7.353, 10.361], [0.236, 5.579, 12.8], [0.461, 9.756, 5.191], [7.256, 7.454, 11.536], [0.999, 1.764, 8.454], [4.503, 5.796, 11.092], [2.16, 6.698, 7.281], [0.662, 7.417, 9.528], [6.357, 3.933, 11.088], [4.944, 6.432, 6.818], [1.363, 0.512, 5.8], [7.598, 2.331, 9.26], [10.036, 9.641, 14.024], [7.773, 0.113, 8.045], [3.706, 1.163, 9.552], [8.379, 9.39, 5.874], [5.53, 4.161, 19.322], [7.14, 9.61, 6.932], [4.124, 10.233, 6.681], [3.674, 7.267, 7.453], [2.608, 8.44, 11.852], [10.28, 2.947, 6.281], [9.998, 7.324, 10.639], [9.197, 9.428, 12.581], [2.838, 10.067, 12.16], [6.423, 2.454, 10.398], [10.113, 6.681, 13.776], [0.056, 8.493, 7.338], [9.87, 8.713, 5.885], [2.529, 7.265, 12.952], [3.78, 10.124, 13.46], [10.194, 8.669, 11.563], [4.721, 4.402, 13.27], [5.552, 3.255, 17.154], [9.251, 4.121, 15.559], [9.252, 5.818, 6.334], [8.962, 2.128, 6.819], [5.908, 7.98, 10.809], [9.541, 3.218, 14.252], [9.746, 4.379, 5.69], [3.961, 7.389, 9.048], [6.796, 8.162, 7.595], [7.65, 5.815, 6.74], [4.055, 0.388, 8.175], [0.745, 3.134, 7.597], [3.483, 0.176, 10.821], [5.376, 6.547, 21.279], [7.04, 6.339, 17.396], [3.452, 8.957, 15.042], [7.096, 8.107, 18.583], [5.375, 2.663, 22.752], [8.898, 0.117, 17.609], [3.625, 3.959, 22.382], [0.017, 7.956, 15.318], [1.876, 2.664, 22.754], [7.127, 9.21, 22.38], [0.126, 0.18, 20.994], [7.125, 2.71, 20.798], [8.676, 3.952, 18.392], [5.378, 7.916, 22.75], [5.375, 10.356, 22.804], [0.696, 6.812, 16.878], [3.624, 2.709, 20.797], [9.268, 5.462, 17.184], [3.626, 9.21, 22.38], [8.893, 9.245, 19.067], [7.123, 3.96, 22.382], [10.474, 2.825, 18.697], [5.438, 1.455, 19.17], [0.622, 4.527, 17.742], [3.626, 0.182, 20.99], [7.532, 1.494, 17.11], [8.874, 6.546, 21.28], [0.129, 7.96, 20.793], [3.557, 6.852, 17.149], [8.882, 1.519, 19.217], [0.126, 9.207, 22.381], [1.862, 1.831, 19.081], [3.627, 5.432, 20.993], [7.527, 9.261, 16.888], [3.277, 9.459, 16.922], [1.875, 6.546, 21.278], [0.048, 1.424, 17.256], [3.244, 4.529, 18.068], [8.9, 7.079, 15.938], [8.876, 7.915, 22.751], [8.875, 10.356, 22.809], [6.976, 2.793, 18.654], [3.435, 1.547, 17.074], [5.371, 5.553, 15.589], [0.127, 2.707, 20.8], [1.847, 0.391, 17.414], [0.201, 8.114, 18.714], [3.913, 2.719, 18.645], [10.486, 9.322, 16.941], [5.377, 1.296, 21.279], [3.627, 7.959, 20.795], [1.875, 5.105, 22.805], [5.375, 5.106, 22.806], [5.211, 5.348, 17.707], [1.876, 1.296, 21.281], [8.877, 2.665, 22.754], [2.478, 5.076, 15.461], [5.341, 8.839, 15.342], [8.872, 5.105, 22.808], [7.124, 5.432, 20.992], [1.848, 6.762, 19.09], [7.129, 7.96, 20.794], [1.875, 7.914, 22.749], [7.128, 0.184, 20.992], [1.877, 10.355, 22.807], [3.684, 8.274, 18.658], [0.125, 3.96, 22.384], [5.432, 9.234, 18.489], [5.269, 6.841, 19.174], [9.176, 6.687, 18.932], [8.878, 1.297, 21.283], [0.123, 5.432, 20.994], [1.71, 0.014, 15.24], [10.48, 4.067, 13.215], [1.811, 7.936, 14.282], [6.85, 7.314, 15.021], [2.088, 5.679, 17.369], [6.824, 0.612, 14.231], [5.686, 0.561, 16.307], [3.967, 5.33, 14.614], [1.835, 9.446, 18.91], [10.143, 5.875, 11.326], [8.75, 0.417, 12.284]]}, "structure_after_r2SCAN": {"cell_angstrom": [10.5, 10.5, 28.0], "elements": "O O O O O O Si O O O O O Si Si O O Si O O Si O O Si Si O O O Si O Si Si O O O O O Si O O O Si O O Si Si Si O Si Si Si Si Si O O Si Si O O O O O Si O O Si O O O O O O O Hf O Hf Hf O Hf Hf Hf O Hf O O O O O O O Hf Hf O Hf Hf O O O O Hf O O O Hf O O O O Hf O O O O O Hf O O O Hf Hf Hf O Hf O O O Hf Hf O O O O O O O O O O Hf Hf O O O Hf O O O O La Ge O La Ge O O O", "tags": "11011101000011110100001111110101011001101010001011111001111110011000000121112121222212212121211121221121211211122111211112222122112212222121112211111111111", "positions_angstrom": [[10.912, 1.511, 14.377], [1.792, -0.07, 12.643], [5.738, 10.232, 6.304], [2.203, 5.582, 12.527], [6.951, 6.002, 12.374], [4.997, 2.02, 9.938], [6.43, 6.566, 7.532], [8.648, 2.521, 13.458], [1.25, 0.537, 7.417], [0.655, 1.933, 5.296], [3.642, 8.702, 6.742], [6.142, 5.999, 9.054], [7.869, 1.16, 12.988], [5.134, 6.844, 10.015], [10.047, 1.369, 9.105], [4.396, 6.634, 13.733], [0.728, 7.141, 7.933], [2.289, 1.866, 9.434], [9.621, 7.134, 5.386], [8.644, 1.46, 8.271], [10.139, 5.967, 7.69], [3.02, 0.403, 5.624], [5.759, 4.892, 11.945], [1.152, 0.118, 14.125], [8.134, 8.236, 12.786], [6.939, 1.445, 11.669], [8.568, 7.213, 10.413], [0.587, 5.337, 12.745], [0.461, 9.756, 5.191], [7.427, 7.364, 11.559], [0.999, 1.764, 8.454], [4.633, 5.774, 11.125], [2.16, 6.698, 7.281], [0.763, 7.37, 9.517], [6.486, 3.886, 10.954], [4.944, 6.432, 6.818], [1.363, 0.512, 5.8], [7.598, 2.326, 9.194], [10.402, 9.36, 14.129], [7.773, 0.113, 8.045], [3.731, 1.076, 9.593], [8.379, 9.39, 5.874], [6.28, 3.671, 19.307], [7.14, 9.61, 6.932], [4.124, 10.233, 6.681], [3.674, 7.267, 7.453], [3.038, 8.101, 11.784], [10.28, 2.947, 6.281], [10.187, 7.161, 10.694], [9.498, 9.206, 12.705], [3.186, 9.735, 12.119], [6.525, 2.361, 10.418], [10.508, 6.423, 13.768], [0.056, 8.493, 7.338], [9.87, 8.713, 5.885], [2.98, 6.918, 12.889], [4.249, 9.787, 13.322], [10.459, 8.441, 11.664], [5.022, 4.14, 13.167], [6.31, 2.797, 17.14], [9.839, 3.774, 15.548], [9.252, 5.818, 6.334], [8.962, 2.128, 6.819], [6.076, 7.925, 10.832], [10.04, 2.908, 14.205], [9.746, 4.379, 5.69], [3.961, 7.389, 9.048], [6.796, 8.162, 7.595], [7.65, 5.815, 6.74], [4.055, 0.388, 8.175], [0.745, 3.134, 7.597], [3.589, -0.054, 10.737], [6.168, 6.034, 21.258], [7.755, 5.837, 17.366], [4.12, 8.575, 14.897], [7.854, 7.598, 18.569], [6.167, 2.15, 22.731], [9.627, -0.346, 17.61], [4.417, 3.446, 22.361], [0.64, 7.598, 15.366], [2.668, 2.151, 22.733], [7.918, 8.698, 22.358], [0.918, -0.332, 20.972], [7.917, 2.197, 20.776], [9.446, 3.473, 18.403], [6.17, 7.403, 22.729], [6.167, 9.843, 22.783], [1.415, 6.397, 16.869], [4.415, 2.196, 20.776], [10.006, 5.003, 17.204], [4.417, 8.697, 22.358], [9.635, 8.761, 19.058], [7.915, 3.447, 22.361], [11.235, 2.35, 18.691], [6.21, 0.967, 19.134], [1.353, 4.068, 17.731], [4.417, -0.331, 20.969], [8.29, 1.04, 17.087], [9.665, 6.033, 21.259], [0.921, 7.447, 20.772], [4.3, 6.37, 17.131], [9.653, 1.033, 19.203], [0.918, 8.694, 22.36], [2.635, 1.342, 19.053], [4.418, 4.919, 20.972], [8.246, 8.792, 16.871], [3.979, 8.979, 16.809], [2.667, 6.033, 21.256], [0.785, 0.978, 17.247], [3.981, 4.035, 18.027], [9.601, 6.666, 16.054], [9.668, 7.402, 22.73], [9.667, 9.844, 22.788], [7.744, 2.322, 18.641], [4.188, 1.065, 17.044], [5.989, 5.101, 15.511], [0.918, 2.194, 20.779], [2.585, -0.07, 17.38], [0.95, 7.648, 18.715], [4.669, 2.238, 18.635], [11.223, 8.897, 16.975], [6.168, 0.784, 21.258], [4.418, 7.446, 20.774], [2.667, 4.592, 22.784], [6.167, 4.593, 22.785], [5.946, 4.847, 17.675], [2.667, 0.783, 21.26], [9.669, 2.152, 22.734], [3.048, 4.675, 15.496], [6.015, 8.404, 15.128], [9.664, 4.592, 22.787], [7.916, 4.919, 20.971], [2.606, 6.259, 19.064], [7.921, 7.447, 20.773], [2.667, 7.401, 22.728], [7.92, -0.329, 20.971], [2.668, 9.842, 22.786], [4.437, 7.788, 18.62], [0.916, 3.447, 22.363], [6.172, 8.733, 18.447], [6.037, 6.346, 19.149], [9.906, 6.214, 18.953], [9.669, 0.784, 21.262], [0.915, 4.919, 20.973], [2.232, -0.33, 15.228], [10.88, 3.803, 13.124], [2.322, 7.647, 14.216], [7.569, 6.823, 15.037], [2.806, 5.226, 17.377], [7.146, 0.455, 14.192], [6.379, 0.089, 16.36], [4.504, 4.987, 14.64], [2.604, 8.95, 18.873], [10.428, 5.693, 11.305], [9.055, 0.178, 12.325]]}, "run_times": ["melt and quench of 2 cells with the learned potential PET-MAD, 64 runs (155 atoms): 2,180 to 5,433 s each on 4 vCPUs (AMD EPYC, Intel Xeon).", "r²SCAN relaxation, 128 runs (155 atoms): 104 to 811 s each on 16 vCPUs (AMD EPYC, Intel Xeon).", "HSE06 single point, 4 runs (155 atoms): 494 to 588 s each on 16 vCPUs (AMD EPYC)."]}